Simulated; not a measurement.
{"formula": "Na2SrZrF8", "space_group": "I-4", "property": "refractive index and optical absorption", "method": {"name": "r²SCAN by independent particles, moved to HSE06's gap, without excitons, local fields, phonons or spin–orbit coupling", "program": "dft", "known_error": "In our tests on 54 crystals with direct gaps over 1.2 eV, it missed the refractive index measured below the gap by 3% on average, while Abbe numbers were about a quarter too high, and absorption near the edge was often only half the measured."}, "notes": ["The onsets rest on HSE06's gap, which is too narrow in such halides, and leave out excitons, which lower a real edge and so take back part of that error. In our tests on five, that gap lay from 1.5 eV under the measured edge of absorption to 0.3 above it.", "Coordinates of k are in the reciprocal axes of the conventional cell.", "The remaining notes are on the crystal's structure and ground state.", "The gap of a halide in r²SCAN is typically 25 to 35% too narrow, by our tests."], "values": {"refractive_index_at_long_wavelengths": 1.45, "electronic_permittivity": 2.1, "refractive_index_at_589_nm": 1.46, "refractive_index_at_589_nm_by_polarisation": {"across c": 1.45, "along c": 1.46}, "birefringence_at_long_wavelengths": 0.007, "birefringence_at_589_nm": 0.008, "abbe_number": 89, "onset_of_direct_absorption_at_1_per_μm_eV": 8.6, "onset_above_band_gap_eV": 0.05, "onset_of_direct_absorption_at_10_per_μm_eV": 9.34, "direct_absorption_at_589_nm_per_μm": 0, "efficiency_of_an_ideal_solar_cell_0.5_μm_thick_by_direct_absorption_percent": 0.0}, "structure": {"cell": {"a": 5.581, "c": 10.77}, "sites": [["Na", "2a", 0, 0, 0], ["Na", "2c", 0, 0.5, 0.25], ["Sr", "2b", 0, 0, 0.5], ["Zr", "2d", 0, 0.5, 0.75], ["F", "8g", 0.1541, 0.3082, 0.9029], ["F", "8g", 0.2103, 0.2202, 0.6758]], "relaxed_in": "r²SCAN", "starting_structure": "a calculated one from the Alexandria database"}, "ground_state": {"method": "r²SCAN", "program": "dft", "energy_above_hull_meV_per_atom": 21, "magnetic_order": "none"}, "notes_on_the_results": {"notes": ["Every transition is moved up by 1.60 eV, which makes the least direct gap 8.55 eV, as in HSE06. That is also its band gap.", "The transition across r²SCAN's least direct gap, at the zone-boundary point k = (0, 0, 1), is weak: its Kane energy 2|p|²/m is 0.01 eV, as a mean over polarisations (0.02 across c and 0.00 along c). That is summed over the 2 transitions within about 0.03 eV of the lowest. The first transition at that point whose mean Kane energy is 1 eV or more lies 2.31 eV higher.", "The polarisations' onsets lie close together: their spread, from where one reaches 1 per μm to where all do, is 0.04 eV.", "Up to 16 eV, the mean ε₂, smoothed by 0.1 eV, has peaks of 0.78 at 9.5 eV, 1.2 at 10.0 eV, 2.7 at 11.0 eV and 4.1 at 12.4 eV."]}, "run_times": {"this_property": ["HSE06 single point with band energies (12 atoms, 32 k-points, bands at 2 k-points): 15 s on 16 vCPUs (Intel Xeon).", "r²SCAN single point with independent-particle optics (12 atoms, 5×5×5 k-mesh, 100 bands, k·p interpolation between the k-points): 79 s on 4 vCPUs (Intel Xeon).", "r²SCAN single point with independent-particle optics (12 atoms, 5×5×5 k-mesh, 1 k-point for the optics, 38 empty bands): 29 s on 4 vCPUs (Intel Xeon).", "Together these used 11 vCPU-minutes."]}}